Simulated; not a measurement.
{"formula": "V6FeNi", "space_group": "Pm-3", "property": "Bader charges", "method": {"name": "r²SCAN, with Bader's analysis of the density", "program": "our DFT code", "known_error": "In our tests on over 100 crystals, our DFT code's and VASP's mean charges of an element differed by 0.01 e in the median, and by about 0.3 e at most, in perchlorates, where our DFT code's match a calculation with all the electrons."}, "notes": ["A Bader charge is not an oxidation state: in a salt it's usually smaller, and in an alloy it also counts how the atoms share the space.", "Our own script averages the atoms' charges, and gives any maximum of the density on a bond between two like atoms of a non-metal or metalloid to those atoms.", "Electrons between the atoms, as in an electride, count as an atom's unless the density has a maximum there.", "The remaining notes are on the crystal's structure and ground state.", "r²SCAN can give a metal moments that are too large, or that the real one lacks, and can choose the wrong order."], "structure": {"cell": {"a": 4.635}, "sites": [["V", "6f", 0.2485, 0, 0.5], ["Fe", "1a", 0, 0, 0], ["Ni", "1b", 0.5, 0.5, 0.5]], "relaxed_in": "r²SCAN", "starting_structure": "a calculated one from the Materials Project"}, "values": {"mean_charges_e": {"V": 0.5, "Fe": -1.49, "Ni": -1.53}, "mean_basin_volumes_Å3": {"V": 11.3, "Fe": 16.1, "Ni": 15.9}}, "ground_state": {"method": "r²SCAN", "program": "our DFT code", "energy_above_hull_meV_per_atom": 0, "magnetic_order": "antiferromagnetic"}, "run_times": {"this_property": ["Our DFT code, r²SCAN single point with Bader charges (16 atoms, 432 k-points, spin-polarised): 24 s on 16 vCPUs (AMD EPYC)."]}}